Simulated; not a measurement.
{"formula": "Zr5AgPb3", "space_group": "P6_3/mcm", "property": "magnetic ground state among collinear orders", "method": {"name": "r²SCAN", "program": "dft", "known_error": "On metals with no moment on V to Ni or in an f shell in our tests, it told rightly whether a magnet has a net moment or is an antiferromagnet in 4 of 7, gave moments to 7 of 18 that have no magnetic order, and made weak magnets' moments several times too large. Its competing phases and elements may have used any of our builds. Put on one zero, their energies agreed within 0.13 meV per atom in nine of ten, but about one magnetic run in fifty ended in another state."}, "notes": ["The values leave out spin–orbit coupling."], "values": {"magnetic_order": "none", "kind_of_order_is_decided_in_this_method": true, "net_moment_μB_per_formula_unit": 0.0}, "structure": {"cell": {"a": 8.839, "c": 5.971}, "sites": [["Zr", "4d", "1/3", "2/3", 0], ["Zr", "6g", 0.2796, 0, 0.25], ["Ag", "2b", 0, 0, 0], ["Pb", "6g", 0.622, 0, 0.25]], "relaxed_in": "r²SCAN", "starting_structure": "a calculated one from the Materials Project"}, "ground_state": {"method": "r²SCAN", "program": "dft", "energy_above_hull_meV_per_atom": 0}, "notes_on_the_results": {"notes": ["No lower state came from starting with parallel or opposed spins. The first, coarse run had moments, which died in the relaxation."]}}